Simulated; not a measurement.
{"formula": "Ba2ZnSi", "space_group": "Amm2", "property": "electric field gradients and quadrupole couplings", "method": {"name": "r²SCAN", "program": "dft", "known_error": "In our tests on 74 crystals, 83 quadrupole couplings of various elements lay typically 10% from the measured ones, and within 25% four times in five, though small ones can be far off."}, "notes": ["The gradients are for atoms at rest. Vzz is the tensor's principal value of largest size. A coupling is the size of eQVzz/h, for the isotope's tabulated quadrupole moment Q (Stone, IAEA, INDC(NDS)-0833, 2021). A site's number counts its element's sites in the structure's order."], "caution": "Some of these results are doubtful; see the notes after them.", "structure": {"cell": {"a": 4.43, "b": 4.851, "c": 12.608}, "sites": [["Ba", "2a", 0, 0, 0], ["Ba", "2b", 0.5, 0, 0.2815], ["Zn", "2a", 0, 0, 0.6872], ["Si", "2b", 0.5, 0, 0.5827]], "relaxed_in": "r²SCAN", "starting_structure": "a calculated one from the Alexandria database"}, "values": {"sites": {"Ba1": {"Vzz_1e21_V_per_m2": 9.77, "asymmetry": 0.42, "isotope": "137Ba", "quadrupole_coupling_size_MHz": 55.8, "highest_NQR_line_MHz": 28.7}, "Ba2": {"Vzz_1e21_V_per_m2": 7.21, "asymmetry": 0.56, "isotope": "137Ba", "quadrupole_coupling_size_MHz": 41.1, "highest_NQR_line_MHz": 21.6}, "Zn": {"Vzz_1e21_V_per_m2": 9.78, "asymmetry": 0.41, "Vzz_axis": "along b", "isotope": "67Zn", "quadrupole_coupling_size_MHz": 28.9, "highest_NQR_line_MHz": 8.39}, "Si": {"Vzz_1e21_V_per_m2": -1.62, "asymmetry": 0.1}}}, "ground_state": {"method": "r²SCAN", "program": "dft", "energy_above_hull_meV_per_atom": 59, "magnetic_order": "none"}, "notes_on_the_results": {"notes": ["At Ba1, Ba2 and Si, a coarser mesh of k-points may change the gradient by up to a quarter, or by 0.04 × 10²¹ V/m² where it is small."]}, "run_times": {"this_property": ["r²SCAN single point with electric field gradients, 2 runs (4 atoms): 19 s (2,940 k-points) and 36 s (7,488 k-points) on 16 vCPUs (AMD EPYC)."]}}